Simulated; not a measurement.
{"formula": "Fe3Pt5", "space_group": "C2/c", "property": "orbital make-up of the electronic states", "method": {"name": "r²SCAN, with Löwdin's projections of the states", "program": "our DFT code", "known_error": "In our tests on 61 crystals, our DFT code and VASP agreed within 0.05 eV on a centre and 1 point on a share nine times in ten, but another choice of orbitals often changes a share by 10 to 60% of itself, and typically moves a centre by 0.1 eV, or by 0.3 for an early metal's d and 0.7 for a metal's p."}, "notes": ["Our DFT code projects the states on free atoms' orbitals, made orthogonal by Löwdin's method, and our own script averages over energy, so counts and shares are approximate.", "A shell's centre is the mean energy of the middle 80% of its filled states, over all its element's atoms, and its marks are the means around their 10% and 90% points. Its count includes its share of the bonds, so a formally empty shell has one too.", "Energies are from the Fermi level, and states are counted down to −12 eV. A shell may have gaps between its marks, so its centre is a mean and needn't be a level. Weight in a distant band can pull a mark far out, and the centre too.", "Densities of states are of both spins, and are converged to about 5%, except beside narrow peaks and in dips. Those at the Fermi level are averaged over about 0.1 eV, so beside a steep edge they take in its tail.", "The rest of the states lies in shells that aren't named, such as most elements' outer s, or in no orbital, as between the atoms. Most metals' empty p shells aren't projected on, so their neighbours' counts and shares take in part of that weight.", "These states are calculated without spin–orbit coupling, which would split Pt 5d.", "The remaining notes are on the crystal's structure and ground state.", "r²SCAN puts the magnetic metals Cr, Fe and Co too low in energy beside many of their compounds, so one that has been made can seem unstable, most of all where that element is among its competing phases.", "r²SCAN can give a metal moments that are too large, or that the real one lacks, and can choose the wrong order."], "caution": "The crystal's structure or ground state is in some doubt; see the notes after the results.", "structure": {"cell": {"a": 10.469, "b": 9.508, "c": 5.193, "beta": 117.13}, "sites": [["Fe", "4e", 0, 0.0288, 0.25], ["Fe", "8f", 0.1221, 0.2979, 0.507], ["Pt", "4e", 0, 0.539, 0.25], ["Pt", "8f", 0.1217, 0.2045, 0.0237], ["Pt", "8f", 0.2408, 0.0504, 0.7274]], "relaxed_in": "r²SCAN", "starting_structure": "a calculated one from the Alexandria database"}, "values": {"filled_shells": {"Fe 3d": {"electrons_per_atom": 6.5, "centre_eV": -3.65, "lower_mark_eV": -5.8, "upper_mark_eV": -1.0}, "Pt 5d": {"electrons_per_atom": 9.0, "centre_eV": -3.67, "lower_mark_eV": -6.2, "upper_mark_eV": -1.2}}, "states_at_the_fermi_level_per_eV_per_atom": 0.5, "mean_states_per_eV_per_atom_in_ranges_from_the_fermi_level": {"−1.5 to 0 eV": 0.89, "−0.3 to 0 eV": 0.51, "0 to 0.3 eV": 0.55, "0 to 1.5 eV": 0.91}, "shares_at_the_fermi_level_percent": {"Fe 3d": 43, "Pt 5d": 37, "the rest": 20}, "states_at_the_fermi_level_per_eV_per_atom_of_its_element": {"Fe 3d": 0.58, "Pt 5d": 0.3}}, "ground_state": {"method": "r²SCAN", "program": "our DFT code", "energy_above_hull_meV_per_atom": 42, "magnetic_order": "ferromagnetic"}, "notes_on_the_results": {"notes": ["Within 1.5 eV of the Fermi level the density of states, per eV and atom and averaged over about 0.1 eV, is highest (1.29) at −1.40 eV. Within 1.5 eV of the Fermi level it is lowest (0.50) at −0.05 eV.", "The remaining notes are on the crystal's structure and ground state.", "Another structure of this formula, one from Alexandria in space group Cmmm, lies 41 meV per atom below the crystal."]}, "run_times": {"this_property": ["Our DFT code, r²SCAN single point with density of states (16 atoms, 288 k-points, 1,400-point k-mesh for the density of states, spin-polarised): 3.2 min on 16 vCPUs (Intel Xeon)."]}}